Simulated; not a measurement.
{"formula": "Th2Au", "space_group": "I4/mcm", "property": "relaxed structure and formation energy", "method": {"name": "r²SCAN", "program": "our DFT code", "known_error": "On alloys and other crystals with few anions or none in our tests, it missed measured formation enthalpies by 0.05 eV per atom and volumes by 1.5% on average. Its competing phases and elements may have used one too. Put on one zero, their energies agreed within 0.13 meV per atom in nine of ten, but about one magnetic run in fifty ended in another state."}, "notes": ["A learned potential took the relaxation's first steps, and DFT finished it. No distortion of lower symmetry was looked for, except any that an order of spins or orbitals brings, so the crystal may be unstable against one.", "The values with spin–orbit coupling rest on a further run, with no atom moved. All the others leave it out. In our tests on ThN and ThTe, the coupling raised the formation energy by 0.01 eV per atom in our DFT code, but by 0.06 and 0.03 in VASP.", "The hull is built from a list of measured and predicted phases of these elements, in the same method. Most of those were relaxed by a learned potential and then loosely by DFT, which in a few left the potential's cell as it was.", "In our tests the cohesive energies of 22 transition metals missed by 0.4 eV per atom on average, and a compound carries its elements' errors in proportion.", "In our tests the cohesive energies of Th to Cm missed by up to 1 eV per atom.", "The states at the Fermi level are averaged over about 0.1 eV.", "The formation energy is relative to fcc Th and fcc Au.", "Thorium has no stable isotope, so this crystal is radioactive."], "structure": {"cell": {"a": 7.461, "c": 6.03}, "sites": [["Th", "8h", 0.1573, 0.6573, 0], ["Au", "4a", 0, 0, 0.25]], "relaxed_in": "r²SCAN", "before_relaxation": {"source": "a measured one from the Crystallography Open Database", "space_group": "I4/mcm", "cell": {"a": 7.462, "c": 5.989}, "sites": [["Th", "8h", 0.1588, 0.6588, 0], ["Au", "4a", 0, 0, 0.25]]}}, "values": {"formation_energy_eV_per_atom": -0.459, "energy_above_hull_meV_per_atom": 0, "cohesive_energy_eV_per_atom": 5.56, "band_gap_eV": 0.0, "states_at_fermi_level_per_eV_per_atom": 1.14, "unenhanced_sommerfeld_coefficient_mJ_per_K2_per_mol_of_atoms": 2.7, "density_g_per_cm3": 13.08, "volume_Å3_per_atom": 27.97, "magnetic_order": "none", "formation_energy_with_spin_orbit_eV_per_atom": -0.492, "band_gap_with_spin_orbit_eV": 0.0, "states_at_fermi_level_with_spin_orbit_per_eV_per_atom": 1.15, "dimensions_of_bonding": 3, "is_polar": false, "nearest_neighbours_Å": {"Au–Au": 3.02, "Th–Au": 3.19}, "neighbours": {"Th": "4 Au at 3.19 Å and 11 Th at 3.32 to 3.98 Å", "Au": "2 Au at 3.02 Å and 8 Th at 3.19 Å"}, "lowest_mixture_of_other_formulas": [{"formula": "Th7Au3", "space_group": "P6_3mc", "share_of_atoms": 0.833, "formation_energy_eV_per_atom": -0.415, "structure_is_from": "Alexandria"}, {"formula": "ThAu", "space_group": "Pnma", "share_of_atoms": 0.167, "formation_energy_eV_per_atom": -0.666, "structure_is_by_analogy": true}], "energy_above_that_mixture_meV_per_atom": -2}, "measured": ["Measured at an unlisted temperature: a = 7.462 Å and c = 5.989 Å (Havinga et al., Journal of the Less Common Metals, 1972; COD 1510311). The relaxed volume is 0.7% larger. In the measured cell, the relaxed fractional coordinates put every atom within 0.02 Å of its measured place.", "Measured: band gap 0 eV (a metal, no gap).", "Measured: volume 27.79 Å³/atom (diffraction)."], "notes_on_the_results": {"notes": ["Another structure of this formula, one built by analogy with a form of La₂Au, in space group Pnma, lies 58 meV per atom above the crystal.", "The relaxed crystal is itself among the listed phases, one from the Materials Project, and the Materials Project or the COD lists a sample in its space group.", "No lower state came from starting with parallel or opposed spins."]}, "run_times": {"relaxation_and_ground_state": ["Our DFT code, r²SCAN single point, 11 runs: from 7 s (6 atoms, 192 k-points, light settings) to 34 s (12 atoms, 96 k-points, spin-polarised, light settings) on 4 vCPUs (AMD EPYC), summing to 3.2 min.", "Our DFT code, r²SCAN relaxation (6 atoms, 256 k-points, 6 steps): 19 s on 4 vCPUs (AMD EPYC).", "Our DFT code, r²SCAN single point with band energies (6 atoms, 256 k-points, bands at 146 k-points): 24 s on 4 vCPUs (AMD EPYC).", "Our DFT code, r²SCAN single point with density of states (6 atoms, 5×5×5 k-mesh, 10×10×10 k-mesh for the density of states): 10 s on 4 vCPUs (AMD EPYC).", "Our DFT code, r²SCAN+SOC single point with density of states (6 atoms, 5×5×5 k-mesh, 10×10×10 k-mesh for the density of states): 18 s on 16 vCPUs (AMD EPYC).", "Together these used 21 vCPU-minutes."]}}